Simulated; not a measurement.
{"formula": "Sr3Ga2ZrO8", "space_group": "P-3m1", "property": "orbital make-up of the electronic states", "method": {"name": "r²SCAN, with Löwdin's projections of the states", "program": "our DFT code", "known_error": "In our tests on 61 crystals, our DFT code and VASP agreed within 0.05 eV on a centre and 1 point on a share nine times in ten, but another choice of orbitals often changes a share by 10 to 60% of itself, and typically moves a centre by 0.1 eV, or by 0.3 for an early metal's d and 0.7 for a metal's p."}, "notes": ["Our DFT code projects the states on free atoms' orbitals, made orthogonal by Löwdin's method, and our own script averages over energy, so counts and shares are approximate.", "A shell's centre is the mean energy of the middle 80% of its filled states, over all its element's atoms, and its marks are the means around their 10% and 90% points. Its count includes its share of the bonds, so a formally empty shell has one too.", "What a shell has below the lowest energy that is counted, as in the 2s bands of N, O and F, is left out, so its count can be short.", "Energies are from the valence-band top, and states are counted down to −12 eV, or −17 for Ga 4s. A shell may have gaps between its marks, so its centre is a mean and needn't be a level. Weight in a distant band can pull a mark far out, and the centre too.", "The shares of the highest filled and the lowest empty state are means over any states that are degenerate with them. Those within 0.3 eV can differ, since a flatter band nearby can outweigh that state.", "The empty d shell of Sr is projected on for the shares, and not for the counts.", "The d shell of Sr is wide enough to take in part of the neighbours' states, so its weight in the filled states can be too high.", "The remaining notes are on the crystal's structure and ground state.", "The gap in r²SCAN is typically 20 to 30% too narrow, by our tests."], "caution": "Some of these results are doubtful; see the notes after them.", "values": {"filled_shells": {"Ga 4s": {"electrons_per_atom": 0.5, "centre_eV": -5.37, "lower_mark_eV": -7.2, "upper_mark_eV": -3.4}, "Ga 4p": {"electrons_per_atom": 0.8, "centre_eV": -3.01, "lower_mark_eV": -4.0, "upper_mark_eV": -1.3}, "Zr 4d": {"electrons_per_atom": 1.9, "centre_eV": -3.34, "lower_mark_eV": -5.0, "upper_mark_eV": -2.0}, "O 2p": {"electrons_per_atom": 5.1, "centre_eV": -1.92, "lower_mark_eV": -4.2, "upper_mark_eV": -0.5}}, "shares_within_0.3_eV_of_the_valence_band_top_percent": {"O 2p": 92, "Sr 4d": 4, "Ga 4p": 1, "the rest": 2}, "shares_within_0.3_eV_of_the_conduction_band_bottom_percent": {"Zr 4d": 14, "Sr 4d": 9, "O 2p": 9, "Ga 4p": 5, "Ga 4s": 3, "the rest": 61}, "shares_of_the_highest_filled_state_percent": {"O 2p": 95, "Sr 4d": 3, "the rest": 2}, "shares_of_the_lowest_empty_state_percent": {"Zr 4d": 10, "Sr 4d": 8, "O 2p": 6, "Ga 4p": 4, "Ga 4s": 3, "the rest": 69}}, "structure": {"cell": {"a": 5.705, "c": 7.162}, "sites": [["Sr", "1a", 0, 0, 0], ["Sr", "2d", "1/3", "2/3", 0.3552], ["Ga", "2d", "1/3", "2/3", 0.7971], ["Zr", "1b", 0, 0, 0.5], ["O", "2d", "1/3", "2/3", 0.042], ["O", "6i", 0.1672, 0.8328, 0.6744]], "relaxed_in": "r²SCAN", "starting_structure": "a calculated one from the Alexandria database"}, "ground_state": {"method": "r²SCAN", "program": "our DFT code", "energy_above_hull_meV_per_atom": 79, "magnetic_order": "none"}, "notes_on_the_results": {"notes": ["The rest of the states lies in shells that aren't named, such as most elements' outer s, or in no orbital, as between the atoms. At the conduction-band bottom it is so large that the named shells are a poor description. Most metals' empty p shells aren't projected on, so their neighbours' counts and shares take in part of that weight."]}, "run_times": {"this_property": ["Our DFT code, r²SCAN single point with density of states, 2 runs (14 atoms, 100 k-points, 968-point k-mesh for the density of states): 13 to 14 s each on 16 vCPUs (AMD EPYC).", "Of these, the runs added for the analysis of the shells (methods run: r²SCAN) used 3.7 vCPU-minutes.", "Of these, the runs added for the analysis of the band edges (methods run: r²SCAN) used 3.5 vCPU-minutes.", "A calculation may also rest on runs that weren't added for it."]}}